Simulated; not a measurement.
{"material": "amorphous Sb₄₆Se₅₄", "family": "selector and phase-change alloys", "design": {"base": "Se", "second": "Sb", "second_percent": 46, "third": null, "third_percent": 0, "fourth": null, "fourth_percent": 0}, "nominal_atomic_percent": {"Sb": 46.0, "Se": 54.0}, "method": "One cell of this glass, which learned potentials quenched from the melt and DFT then relaxed. One cell's values scatter about the glass's. The melts were cooled under a load, which was chosen to bring six trial glasses near their measured densities. So fast a quench leaves more disorder than a real glass has, and the composition may really crystallise or unmix. VASP then calculated the cells in r²SCAN+rVV10 at one k-point, without spin. A cell counts as relaxed if no force is over 0.15 eV/Å. A learned potential proposes how the ions follow a strain or a field, and directions in which it slides are pinned. That can leave one cell's modulus a fifth too high. The moduli are Voigt's averages, an upper bound. Neighbours are counted within 0.4 Å of the sum of their covalent radii but not across four-membered rings, and their means are over the atoms. The mean bond length averages each kind of bond's median. The formation energy is from the elements' crystals and molecules, whose runs had their own cutoff and k-meshes, with no correction. The electrons' responses are plain r²SCAN's. The spectrum is of independent electrons on a finer mesh, with the empty bands raised by HSE06's shift. Tauc's line is fitted where α is 100,000 to 400,000 per cm. The index is at 1550 nm, from that spectrum alone. The index leaves out the defects' absorption, below the Tauc gap or under 0.25 eV in r²SCAN. A nearly gapless cell's index can be a fifth from the others'.", "check_against_measurements": {"summary": "Against measurements on chalcogenide films and glasses, this method's mean error, and its root-mean-square error in a change, were: density 3% low and 4% (32 cases, and 1 with no value); Young's modulus 14% low and 20% (32 cases); index 7% high and 11% (18 cases); dielectric constant κ 4% high and 24% (8 cases, and 2 with no value); Tauc gap 22% low and 29% (27 cases). Over amorphous materials of all sorts, they were 1% high and 2% for 50 bond lengths, and 1% high and 13% for 53 coordination numbers. Between like materials the Tauc gap did no better than predicting no change. There were too few cases to judge dielectric constant κ. No formation energy or thermal conductivity was compared.", "properties": {"density": {"bar": "met", "least_change_taken_as_resolved": "10%"}, "Young's modulus": {"bar": "missed, with an error in a change of 20%, against a bar of 13% and 44% for predicting no change", "least_change_taken_as_resolved": "22%"}, "refractive index": {"bar": "missed, with an error in a change of 11%, against a bar of 3.5% and 22% for predicting no change", "least_change_taken_as_resolved": "13%"}, "mean bond length": {"bar": "missed, with an error in a change of 2.7% among films, against a bar of 2% and 22% for predicting no change", "least_change_taken_as_resolved": "4%"}, "mean coordination number": {"bar": "missed, with an error in a change of 13% (15% among films), against a bar of 10% and 69% for predicting no change", "least_change_taken_as_resolved": "17%"}}, "failed": {"Tauc gap, between like materials": "an error in a change of 29%, against a bar of 9% and 24% for predicting no change"}}, "atoms_in_the_cell": {"Sb": 46, "Se": 54}, "density_g_per_cm3": 5.317, "youngs_modulus_gpa": 17.996, "mean_coordination": 2.58, "mean_bond_length_angstrom": 2.677, "formation_energy_ev_per_atom": -0.154, "bulk_modulus_gpa": 15.636, "shear_modulus_gpa": 6.878, "failures": [], "structure_from_the_learned_potential": {"cubic_cell_side_angstrom": 14.427, "positions_angstrom": {"Sb": [[4.572, 13.202, 12.286], [1.18, 13.079, 3.045], [1.095, 13.422, 9.303], [0.334, 7.947, 6.428], [4.751, 5.517, 0.657], [10.47, 7.262, 3.646], [7.303, 1.055, 4.835], [1.601, 5.066, 5.4], [8.798, 11.352, 10.669], [9.189, 13.599, 1.94], [7.065, 12.487, 7.031], [10.905, 2.986, 12.357], [11.173, 1.586, 4.863], [6.087, 6.16, 11.383], [9.799, 7.787, 12.001], [4.174, 13.961, 3.689], [6.654, 10.716, 14.076], [9.307, 3.202, 1.429], [14.381, 2.934, 9.265], [1.673, 9.902, 11.11], [2.907, 4.066, 11.585], [4.705, 11.121, 3.164], [9.935, 0.487, 8.356], [2.578, 2.396, 4.752], [0.56, 1.42, 13.891], [4.388, 5.786, 5.484], [13.906, 9.38, 2.201], [13.312, 11.188, 4.993], [13.66, 4.012, 2.437], [8.548, 8.745, 6.797], [13.203, 6.034, 7.999], [6.75, 7.495, 3.289], [12.31, 13.412, 11.32], [8.672, 6.605, 0.032], [12.02, 11.63, 14.301], [11.55, 9.373, 8.595], [3.867, 0.803, 7.742], [7.126, 2.426, 10.793], [12.347, 8.73, 14.293], [13.997, 10.517, 7.719], [9.257, 4.661, 8.256], [0.568, 4.28, 13.306], [2.15, 7.806, 8.671], [5.363, 1.59, 14.322], [5.159, 9.837, 9.194], [2.09, 8.489, 1.094]], "Se": [[12.989, 13.836, 8.78], [0.762, 8.609, 13.227], [8.039, 8.814, 10.314], [10.07, 9.549, 4.831], [7.179, 11.269, 2.157], [4.185, 9.878, 11.747], [6.332, 10.134, 6.207], [5.773, 4.258, 9.57], [4.088, 13.147, 6.191], [7.511, 6.596, 5.712], [12.98, 3.517, 4.928], [13.305, 4.297, 11.331], [9.312, 5.321, 10.864], [1.941, 4.592, 9.18], [1.466, 5.365, 2.83], [12.859, 7.596, 10.017], [6.414, 7.921, 0.139], [6.356, 4.985, 2.699], [10.822, 6.335, 6.957], [9.444, 11.794, 7.937], [6.517, 4.475, 13.359], [9.145, 10.475, 13.367], [2.865, 10.341, 8.109], [11.439, 10.725, 10.83], [1.458, 10.871, 4.474], [3.51, 3.139, 0.796], [4.432, 6.897, 7.84], [10.002, 8.546, 1.36], [12.447, 1.009, 13.415], [7.082, 1.435, 2.28], [4.793, 2.696, 6.183], [11.275, 4.583, 14.346], [7.396, 1.215, 8.439], [9.019, 3.066, 5.1], [4.232, 7.902, 3.938], [1.009, 12.406, 11.714], [11.074, 1.341, 2.236], [11.106, 2.897, 8.574], [9.076, 13.472, 4.531], [0.351, 1.635, 2.083], [8.926, 1.737, 13.792], [5.877, 12.345, 9.403], [11.086, 11.819, 2.268], [4.787, 1.339, 11.492], [0.058, 11.937, 0.666], [13.739, 13.745, 4.786], [3.262, 10.872, 0.963], [1.33, 1.232, 10.696], [13.018, 7.09, 3.492], [3.658, 14.078, 0.208], [3.554, 6.505, 12.061], [9.893, 14.392, 10.922], [1.466, 1.318, 6.874], [6.996, 13.255, 13.059]]}}, "structure_relaxed_by_dft": {"cubic_cell_side_angstrom": 14.551, "positions_angstrom": {"Sb": [[4.519, 13.334, 12.27], [0.889, 13.713, 2.944], [1.23, 13.725, 9.516], [0.143, 7.979, 6.501], [4.932, 5.517, 0.647], [10.346, 7.204, 3.932], [7.606, 1.11, 4.82], [1.624, 5.138, 5.457], [8.605, 11.515, 10.626], [9.573, 13.871, 1.979], [7.07, 12.597, 6.96], [11.18, 2.822, 12.526], [11.422, 1.644, 4.969], [6.302, 6.113, 11.509], [9.841, 8.266, 12.539], [3.84, 14.052, 3.475], [6.564, 10.813, 14.105], [9.422, 3.157, 1.377], [0.036, 3.122, 9.497], [1.559, 9.958, 11.12], [2.977, 4.062, 11.828], [4.569, 11.223, 2.984], [10.153, 0.409, 8.461], [2.652, 2.514, 4.839], [0.709, 1.382, 14.136], [4.427, 5.88, 5.573], [14.476, 9.724, 2.014], [13.365, 11.452, 5.111], [13.421, 4.625, 2.798], [8.372, 8.855, 6.994], [13.228, 6.027, 8.142], [6.766, 7.527, 3.354], [12.477, 13.398, 11.405], [8.774, 6.747, 0.277], [12.114, 11.508, 14.366], [11.501, 9.314, 8.715], [3.975, 0.782, 7.642], [7.523, 2.664, 10.894], [12.081, 8.554, 0.004], [13.965, 10.506, 7.793], [9.326, 4.301, 8.028], [0.656, 4.305, 13.598], [2.069, 8.021, 8.669], [5.417, 1.49, 14.248], [5.098, 10.014, 9.147], [2.286, 8.463, 0.855]], "Se": [[13.228, 13.994, 8.934], [0.872, 8.448, 13.177], [7.625, 9.148, 10.583], [10.173, 9.469, 5.141], [7.018, 11.545, 2.031], [4.108, 9.892, 11.623], [6.342, 10.272, 6.052], [5.77, 4.239, 9.763], [3.967, 13.279, 6.009], [7.45, 6.66, 5.875], [13.226, 3.563, 5.167], [13.512, 4.348, 11.621], [9.31, 4.732, 10.717], [1.996, 4.791, 9.457], [1.351, 5.522, 2.904], [12.874, 7.609, 10.157], [6.473, 7.986, 0.371], [6.477, 4.987, 2.782], [10.846, 6.269, 7.094], [9.356, 11.757, 7.965], [6.842, 4.514, 13.585], [9.133, 10.612, 13.539], [2.676, 10.586, 8.13], [11.324, 10.792, 10.861], [1.144, 10.687, 4.171], [3.601, 3.168, 0.539], [4.367, 7.112, 7.891], [10.03, 8.714, 1.694], [12.736, 0.831, 13.595], [7.253, 1.329, 2.313], [4.931, 2.737, 6.198], [11.326, 4.558, 14.444], [7.727, 1.423, 8.507], [9.277, 3.18, 5.001], [4.192, 7.832, 3.885], [1.015, 12.569, 11.831], [11.329, 1.444, 2.284], [11.392, 2.733, 8.28], [9.376, 13.639, 4.575], [0.491, 1.716, 2.215], [9.139, 1.582, 13.921], [5.832, 12.566, 9.296], [11.467, 12.026, 2.268], [4.883, 1.286, 11.62], [0.094, 11.7, 0.307], [14.212, 13.929, 5.277], [3.423, 10.836, 0.673], [1.38, 1.376, 10.933], [12.917, 7.08, 3.667], [3.682, 14.113, 0.109], [3.81, 6.486, 12.301], [10.104, 0.01, 11.02], [1.558, 1.581, 7.041], [6.988, 13.264, 13.055]]}}, "run_times": ["melt and quench on a learned NEP in LAMMPS, and an anneal on PET-MAD-S 1.6, 6 runs (100 atoms): 689 to 873 s each on 4 vCPUs (Intel Xeon).", "r²SCAN+rVV10 relaxation in VASP, 6 runs (100 atoms): 651 to 1,660 s each on 16 vCPUs (AMD EPYC, Intel Xeon).", "r²SCAN response to a field in VASP, 4 runs (100 atoms): 1,542 to 2,703 s each on 16 vCPUs (AMD EPYC).", "r²SCAN+rVV10 force constants in VASP, 4 runs (100 atoms): 620 to 738 s each on 16 vCPUs (AMD EPYC, Intel Xeon).", "r²SCAN+rVV10 elastic constants in VASP, 6 runs (100 atoms): 554 to 1,279 s each on 16 vCPUs (AMD EPYC).", "HSE06 levels in VASP, 4 runs (100 atoms): 169 to 247 s each on 16 vCPUs (AMD EPYC, Intel Xeon).", "r²SCAN optical spectrum in VASP, 4 runs (100 atoms): 412 to 584 s each on 16 vCPUs (AMD EPYC, Intel Xeon)."]}